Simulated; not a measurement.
{"formula": "NaTa2Te4", "space_group": "C2/m", "property": "electric field gradients and quadrupole couplings", "method": {"name": "r²SCAN+rVV10", "program": "dft", "known_error": "In our tests on 74 crystals, 83 quadrupole couplings of various elements lay typically 10% from the measured ones, and within 25% four times in five, though small ones can be far off."}, "notes": ["The gradients are for atoms at rest. Vzz is the tensor's principal value of largest size. A coupling is the size of eQVzz/h, for the isotope's tabulated quadrupole moment Q (Stone, IAEA, INDC(NDS)-0833, 2021). A site's number counts its element's sites in the structure's order.", "Spin–orbit coupling is left out, which can move the gradients at and beside Ta and Te. In our tests it moved some heavy elements' by next to nothing, and Bi's in Bi₂Se₃ by over half."], "caution": "Some of these results are doubtful; see the notes after them.", "values": {"sites": {"Na": {"Vzz_1e21_V_per_m2": -0.46, "asymmetry": 0.33, "Vzz_axis": "at 53° to its shortest bond (to Te)", "isotope": "23Na", "quadrupole_coupling_size_MHz": 1.16, "highest_NQR_line_MHz": 0.589}, "Ta": {"Vzz_1e21_V_per_m2": 11.4, "asymmetry": 0.63, "isotope": "181Ta", "quadrupole_coupling_size_MHz": 871, "highest_NQR_line_MHz": 179}, "Te1": {"Vzz_1e21_V_per_m2": 9.98, "asymmetry": 0.07}, "Te2": {"Vzz_1e21_V_per_m2": 19.0, "asymmetry": 0.86}}}, "structure": {"cell": {"a": 16.602, "b": 3.597, "c": 6.644, "beta": 108.91}, "sites": [["Na", "2a", 0, 0, 0], ["Ta", "4i", 0.2542, 0, 0.3202], ["Te", "4i", 0.1178, 0, 0.478], ["Te", "4i", 0.3432, 0, 1.0058]], "relaxed_in": "r²SCAN+rVV10", "starting_structure": "a guess, made by putting other elements into another crystal's structure, and relaxing or resizing it with learned potentials"}, "ground_state": {"method": "r²SCAN+rVV10", "program": "dft", "energy_above_hull_meV_per_atom": 0, "magnetic_order": "none"}, "notes_on_the_results": {"notes": ["At Ta, Te1 and Te2, a coarser mesh of k-points may change the gradient by up to a quarter, or by 0.04 × 10²¹ V/m² where it is small.", "Where the asymmetry is near 1, Vzz's sign and axis say little."]}, "run_times": {"this_property": ["r²SCAN+rVV10 single point with electric field gradients, 2 runs (7 atoms): 25 s (1,080 k-points) and 59 s (2,496 k-points) on 16 vCPUs (Intel Xeon)."]}}